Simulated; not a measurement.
{"formula": "InTaTeO5(TeO3)", "space_group": "Pca2_1", "property": "spin–orbit splittings at the band edges", "method": {"name": "r²SCAN with spin–orbit coupling", "program": "dft", "known_error": "In our tests on 11 semiconductors with no atom heavier than tellurium, r²SCAN's split-off energies were typically 5% under the measured ones (in Carrier and Wei, arXiv:cond-mat/0403409), while its gaps are usually too narrow, and its spin splittings have had only one test against measurement (Sakano et al., arXiv:1205.3005)."}, "notes": ["The bands, and so the gap, were made self-consistent with spin–orbit coupling, with no atom moved.", "The remaining notes are on the crystal's structure and ground state.", "The gap in r²SCAN is typically 20 to 30% too narrow, by our tests."], "structure": {"cell": {"a": 7.605, "b": 10.909, "c": 7.695}, "sites": [["In", "4a", 0.0045, 0.0124, 0], ["Ta", "4a", 0.019, 0.5029, 0.4987], ["Te", "4a", 0.208, 0.7479, 0.1475], ["Te", "4a", 0.2353, 0.2157, 0.2422], ["O", "4a", 0.0175, 0.536, 0.2571], ["O", "4a", 0.0512, 0.1258, 0.7005], ["O", "4a", 0.0627, 0.0905, 0.2709], ["O", "4a", 0.0646, 0.6769, 0.9736], ["O", "4a", 0.0812, 0.673, 0.5634], ["O", "4a", 0.1882, 0.162, 0.989], ["O", "4a", 0.2427, 0.4517, 0.0077], ["O", "4a", 0.2487, 0.8962, 0.5171]], "relaxed_in": "r²SCAN", "starting_structure": "a guess, made by putting other elements into another crystal's structure, and relaxing or resizing it with learned potentials"}, "values": {"r²SCAN_gap_without_the_coupling_eV": 2.92, "r²SCAN_gap_with_the_coupling_eV": 2.88, "valence_top_at": "Γ", "conduction_bottom_at": "Γ", "valence_spin_splitting_meV": 0, "valence_spin_splitting_coefficient_α_eV_Å": "under 0.05", "conduction_spin_splitting_meV": 0, "conduction_spin_splitting_coefficient_α_eV_Å": 0.13}, "ground_state": {"method": "r²SCAN", "program": "dft", "energy_above_hull_meV_per_atom": 2, "magnetic_order": "none"}, "notes_on_the_results": {"notes": ["Without the coupling, neither edge is a threefold level that lies clear of the other bands, so no split-off energy is given.", "Spins at the valence edge: the band's two branches lie within 1 meV of each other. Near Γ they have no splitting that is linear in k, or one with a coefficient under 0.05 eV Å.", "Spins at the conduction edge: the band's two branches lie within 1 meV of each other. Near Γ they part by 2αk, with a linear coefficient α of 0.13 eV Å along [1 0 0], 0.08 along [0 1 0], and next to nothing at right angles to both. The spins turn the opposite way to k as k goes round the point, in Dresselhaus's pattern. Their component along any one axis makes up at most 74% of their squared length, with each direction of k weighted by its splitting squared. Rashba's pattern makes up 6% of the spins' squared length, with the same weights."]}, "run_times": {"this_property": ["r²SCAN+SOC single point with band energies (48 atoms, 3×3×3 k-mesh, with a search for the band edges over many further k-points): 10 min on 16 vCPUs (Intel Xeon)."]}}